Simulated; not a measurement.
{"formula": "PbUO4", "space_group": "Pbcm", "property": "point defect", "of": {"defect": "Pb on U's site"}, "method": {"name": "DD-RSH-CAM supercell at one k-point, with the atoms held where r²SCAN left them after a search in PBEsol, and corrected for its size", "program": "VASP 6.6.1, with our DFT code for the band gap and the permittivities, and pydefect 0.10.1 for the correction"}, "notes": ["Charges from +2 to −2 were calculated, in a supercell of 48 atoms whose images lie 9.7 Å apart. There, at one mean-value k-point, away from Γ, VASP relaxed 18 defect structures with PBEsol, and then, with r²SCAN, the best at each charge that the defect held. A relaxation stops, often at its first step in the second functional, once it is predicted to gain under 4 meV more in the first or 8 meV in the second, and that gain is counted. One that runs out of steps may have up to 50 meV left. The size correction (after Kumagai and Oba) uses a static permittivity of 24 to 52 by axis.", "This Pb has no valence electron left to give once the defect's charge is −2, so at +2 the further holes are on the host's atoms. Only the nearest neighbours are listed, so longer bonds may be left out.", "The remaining notes are on the crystal's structure and ground state.", "Where empty 5f levels set the gap, that in r²SCAN can be far narrower than a hybrid functional's, and we haven't tested it against measurement.", "With spin–orbit coupling a gap in r²SCAN is usually too narrow, so it needn't be nearer the real one than the gap without."], "caution": "Some of these results are doubtful; see the notes after them.", "values": {"host_band_gap_eV": 4.11, "stable_charges": null, "transition_levels": [{"charges": "+2/-2", "above_valence_band_eV": null, "below_conduction_band_eV": null}]}, "structure": {"cell": {"a": 5.586, "b": 7.98, "c": 8.248}, "sites": [["Pb", "4d", 0.4947, 0.2049, 0.25], ["U", "4a", 0, 0, 0], ["O", "4c", 0.8425, 0.25, 0], ["O", "4d", 0.1357, 0.0395, 0.25], ["O", "8e", 0.2963, 0.0863, 0.5782]], "relaxed_in": "r²SCAN", "starting_structure": "a calculated one from the Materials Project"}, "ground_state": {"method": "r²SCAN", "program": "our DFT code", "energy_above_hull_meV_per_atom": 0, "magnetic_order": "none"}, "notes_on_the_results": {"notes": ["VASP then ran DD-RSH-CAM on five of the defect's structures and on the perfect cell, with the atoms held. Those are the states that were stable in r²SCAN or might become so, and the hybrid hasn't tested any other charge. The valence-band top is the perfect cell's highest level, moved by r²SCAN's step from its k-point to the true top, and the gap of 4.1 eV is DD-RSH-CAM's by our DFT code. These values leave out spin–orbit coupling, which narrows the ground state's gap by 0.31 eV. DD-RSH-CAM's share of exact exchange falls from 100% at short range to 18% at long range, which is the inverse of the crystal's electronic permittivity, and is half way between at 0.4 Å. Where a band edge is made of f levels, DD-RSH-CAM's gap can be far too wide. In our tests of CeO₂ and ThO₂, whose f shells are empty, it is 5.0 and 7.3 eV, where HSE06 gives 3.6 and 6.1.", "The study in r²SCAN has these doubts. A separate search, for the crystal's doping limits, found this defect lower, with a formation energy at the valence-band top of 6.99 eV at a charge of −3 and 9.07 eV at −4. So which charges are stable isn't settled, nor is any level or energy that this undercuts. The hybrid ran only on its structures, so a level beside a charge of −3 and −4 isn't settled here either.", "As the Fermi level rises through the gap, the defect's charge seems to go from +2 to −2. (+2/−2) isn't settled: at a charge of +1, its electron might trap itself in so polar a crystal, and no distortion that would trap it was calculated. Whatever that state's energy, the charges +2 and 0 cross 1.15 eV above the valence-band top and 2.97 eV below the conduction-band bottom. The charge of −2 may not be stable at all, since the state at a charge of +1 may lie lower.", "Counting from the valence-band top, the study from r²SCAN's energies, in HSE06's gap of 3.1 eV, has (+2/−2) unsettled at 0.46 eV.", "At a charge of −2, it has 6 O at 2.12 to 2.24 Å, where U had 6 O at 1.90 to 2.22 Å. At a charge of +2, it has 5 O at 2.07 to 2.28 Å, where U had 6 O at 1.90 to 2.22 Å (of which 1 O is now 2.85 Å away), and one O atom has moved 2.6 Å off its site, and two O have formed a bond of 1.43 Å.", "At a charge of +2, DD-RSH-CAM leaves a force of 1.4 eV/Å, net of any in the perfect cell, on an atom, so that state might gain up to some tenths of an eV by relaxing.", "At a charge of +2 at least one starting structure didn't settle, or rearranged the whole cell, and is left out. Much of the conduction-band bottom lies on U, whose 5f levels r²SCAN misplaces, so the defect's levels are less sure than usual.", "These further numbers aren't settled. By DD-RSH-CAM's own states, at +2, 0, −1 and −2, (+2/−2) lies 1.03 eV above the valence-band top."], "on_the_method": {"known_error": "This sort of defect wasn't checked systematically, but donors' levels deeper than 0.1 eV were 0.4 eV from measured ones on average, and anion vacancies' 0.2 eV."}}, "run_times": {"this_property": ["Our DFT code, r²SCAN DFPT permittivity and Born charges with their ground state (24 atoms, 48 k-points, 192-point k-mesh for the field's response in a reduced basis): 4.2 min on 16 vCPUs (AMD EPYC).", "Our DFT code, RPA@r²SCAN dielectric matrix at one q-point with its ground state (24 atoms, 2 k-points, 1,534 empty bands, 150 eV screening cutoff): 88 s on 16 vCPUs (Intel Xeon).", "Our DFT code, DD-RSH-CAM single point (24 atoms, 36 k-points): 2.5 min on 16 vCPUs (AMD EPYC).", "Our DFT code, r²SCAN single point (24 atoms, 24 k-points): 27 s on 4 vCPUs (AMD EPYC).", "Our DFT code, HSE06 single point (24 atoms, 36 k-points): 97 s on 16 vCPUs (AMD EPYC).", "Our DFT code, r²SCAN single point with band energies (24 atoms, 54 k-points, bands at 4 k-points): 12 s on 4 vCPUs (AMD EPYC).", "Our DFT code, r²SCAN DFPT Γ-point phonons, permittivity and Born charges with their ground state (24 atoms, 48 k-points, 192-point k-mesh for the field's response in a reduced basis): 17 min on 16 vCPUs (AMD EPYC).", "pydefect, finite-size charge corrections, 29 runs: 2 to 3 s each on 4 vCPUs, summing to 67 s.", "Its runs, timed or not, include those on the perfect crystal, and the semilocal search for the defect's structures."]}}